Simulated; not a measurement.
{"formula": "BaAu6Si", "space_group": "R-3m", "property": "Mössbauer parameters", "of": {"nucleus": "197Au"}, "method": {"name": "r²SCAN", "program": "dft", "known_error": "Those of linear gold(I) were 11 to 38% too small, and those of square-planar gold(III) up to 1.9 mm/s off, most of all where the measured one is near zero."}, "notes": ["Spin–orbit coupling is left out, which can move the gradients at and beside Au. In our tests it moved some heavy elements' by next to nothing, and Bi's in Bi₂Se₃ by over half.", "The line was fitted to shifts from −1.47 to +2.45 mm/s, so one outside that range may be further off."], "values": {"sites": {"Au": {"isomer_shift_mm_per_s": null, "quadrupole_splitting_mm_per_s": -1.74, "Vzz_1e21_V_per_m2": -15.7, "asymmetry": 0.54, "Vzz_axis": "towards a neighbouring Si"}}}, "structure": {"cell": {"a": 6.695, "c": 13.725}, "sites": [["Ba", "3a", 0, 0, 0], ["Au", "18h", 0.137, 0.863, 0.234], ["Si", "3b", 0, 0, 0.5]], "relaxed_in": "r²SCAN", "starting_structure": "a calculated one from the Alexandria database"}, "ground_state": {"method": "r²SCAN", "program": "dft", "energy_above_hull_meV_per_atom": 40, "magnetic_order": "none"}, "notes_on_the_results": {"notes": ["The parameters are for atoms at rest. Velocities are for the γ ray of 77.3 keV. The splitting has the sign of eQVzz, for the ground level's tabulated quadrupole moment Q of +547 mb (Stone, IAEA, INDC(NDS)-0833, 2021).", "At Au the isomer shift comes out as +3.36 mm/s.", "By Löwdin's projections in the DFT code, Au's d orbitals hold 9.70 electrons, and dxy + dx²−y² − (dxz + dyz)/2 − dz² is +0.11, with z along the axis of Vzz. These counts move charge from anions to cations, so they compare only between sites with like neighbours, and to about 0.03 electron. A positive imbalance makes Vzz more positive, but uneven p orbitals, which aren't counted, often outweigh it.", "The isomer shift is against a source in Pt, from the density at the nucleus by a straight line that is fitted to the measured shifts of 12 sites. It misses those by nearly a fifth of their range, so the shift isn't given as a value."]}, "run_times": {"this_property": ["r²SCAN single point with electric field gradients (8 atoms, 2,160 k-points): 2.2 min on 4 vCPUs (Intel Xeon).", "r²SCAN single point with electric field gradients on a coarser k-mesh as a check (8 atoms, 11×11×11 k-mesh): 68 s on 4 vCPUs (Intel Xeon).", "r²SCAN single point (8 atoms, 676 k-points): 25 s on 4 vCPUs (AMD EPYC).", "Together these used 15 vCPU-minutes."]}}